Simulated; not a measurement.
{"formula": "CaCuZnAl", "space_group": "R3m", "property": "plasma frequency and Fermi velocity", "method": {"name": "r²SCAN", "program": "The DFT code and BoltzTraP2 26.3.1", "known_error": "In our tests on 28 metals, its plasma frequencies missed the measured ones by 13% in the median and were mostly too high, most of all in the magnets Fe and FeSn, at 1.7 and 2.6 times the measured."}, "notes": ["BoltzTraP2 interpolated the bands from 264 irreducible k-points. The sums over the Fermi surface are at 300 K, without spin–orbit coupling. The plasma frequency is Drude's, unscreened. All electrons are taken to have one mean free path λ, which isn't calculated. Correlations that make electrons heavier are left out."], "values": {"plasma_frequency_eV": 5.56, "rms_fermi_velocity_1e5_m_per_s": 7.89, "resistivity_times_mean_free_path_1e-16_ohm_m2": 13.7, "lowest_plasma_frequency_eV": 3.63, "highest_plasma_frequency_eV": 6.31, "resistivity_times_mean_free_path_along_best_axis_1e-16_ohm_m2": 11.2, "resistivity_times_mean_free_path_along_worst_axis_1e-16_ohm_m2": 25.3}, "structure": {"cell": {"a": 4.258, "c": 15.322}, "sites": [["Ca", "3a", 0, 0, 0], ["Cu", "3a", 0, 0, 0.1904], ["Zn", "3a", 0, 0, 0.8021], ["Al", "3a", 0, 0, 0.5153]], "relaxed_in": "r²SCAN", "starting_structure": "a calculated one from the Alexandria database"}, "ground_state": {"method": "r²SCAN", "program": "dft", "energy_above_hull_meV_per_atom": 45, "magnetic_order": "none"}, "notes_on_the_results": {"notes": ["The plasma frequency is 6.31 eV in the ab plane and 3.63 along c, with a root mean square of 5.56. On their own k-mesh, these sums have 0.38 states per eV and atom at the Fermi level.", "The resistivity times λ is 11.2 × 10⁻¹⁶ Ω m² in the ab plane and 25.3 along c, with a harmonic mean of 13.7."]}, "run_times": {"this_property": ["r²SCAN single point with band energies, 3 runs (4 atoms, 675 k-points): from 13 s (bands at 133 k-points) to 22 s (bands at 320 k-points) on 4 vCPUs (AMD EPYC), summing to 55 s.", "BoltzTraP2, band interpolation and Boltzmann transport, 2 runs (4 atoms, 3 bands): 10 s (264 irreducible k-points) and 11 s (133 irreducible k-points) on 4 vCPUs (Intel Xeon).", "Together these used 5.1 vCPU-minutes."]}}